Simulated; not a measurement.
{"formula": "TiO2", "space_group": "P4_2/mnm", "property": "point defect", "of": {"defect": "Mn on Ti's site"}, "method": {"name": "HSE06 supercell at one k-point, with the atoms relaxed from where r²SCAN left them after a search in PBEsol, and corrected for its size, with r²SCAN's changes of energy in a larger supercell of 192 atoms", "program": "VASP 6.6.1, with our DFT code for the band gap and the permittivities, and pydefect 0.10.1 for the correction", "known_error": "Twelve levels of V to Ni in five semiconductors, none an oxide or halide, lay 0.2 eV too near the valence band on average and up to 0.75; those tests had no larger supercell and no relaxation in the hybrid. This method failed a later check on 3d metals on a host atom's site, though it would have passed without the cases in Ge. It missed 10 of 29 measured levels, and we allowed at most a fifth. With each missed one put at a band edge, it was off by 22% of the gap on average, and a guess of mid-gap by 22%. That leaves out 16 more, which it hadn't settled or hadn't been run for. Of the 14 in hosts other than Ge it missed 1, and was off by 9%, against that guess's 22%."}, "notes": ["Charges from +3 to −3 were calculated, in a supercell of 78 atoms whose images lie 9.7 Å apart. There, at one mean-value k-point, away from Γ, VASP relaxed 41 defect structures with PBEsol, and then, with r²SCAN, the best at each charge that the defect held. A relaxation stops, often at its first step in the second functional, once it is predicted to gain under 4 meV more in the first or 8 meV in the second, and that gain is counted. One that runs out of steps may have up to 50 meV left. The size correction (after Kumagai and Oba) uses a static permittivity of over 200.", "Only the nearest neighbours are listed, so longer bonds may be left out.", "In such a compound of Ti, HSE06's gap may be too wide as well as too narrow, and the levels' depths err with it.", "The remaining notes are on the crystal's structure and ground state.", "A real form can lie above another if it is made at high pressure or temperature. DFT can also misrank two forms, as r²SCAN puts rutile above anatase, and hcp Co above bcc.", "The gap in r²SCAN is typically 20 to 30% too narrow, by our tests."], "caution": "Some of these results are doubtful; see the notes after them.", "values": {"host_band_gap_eV": 3.4, "stable_charges": null, "transition_levels": [{"charges": "+2/0", "above_valence_band_eV": null, "below_conduction_band_eV": null}, {"charges": "0/-1", "above_valence_band_eV": null, "below_conduction_band_eV": null}, {"charges": "-1/-2", "above_valence_band_eV": null, "below_conduction_band_eV": null}]}, "structure": {"cell": {"a": 4.597, "c": 2.954}, "sites": [["Ti", "2a", 0, 0, 0], ["O", "4f", 0.3046, 0.3046, 0]], "relaxed_in": "r²SCAN", "starting_structure": "a measured one from the Crystallography Open Database"}, "ground_state": {"method": "r²SCAN", "program": "our DFT code", "energy_above_hull_meV_per_atom": 14, "magnetic_order": "none"}, "notes_on_the_results": {"notes": ["VASP then relaxed the perfect cell and eight of the defect's structures in HSE06, on the same lattice. The perfect cell's atoms moved by up to 0.01 Å, which gained 0.03 eV, and the defect's structures were given the same moves beforehand. The valence-band top is the perfect cell's highest level, moved by r²SCAN's step from its k-point to the true top. The gap of 3.40 eV is HSE06's by our DFT code on r²SCAN's structure, plus the 0.02 eV by which relaxing widened it at the cell's k-point.", "With r²SCAN, VASP also relaxed the states that are stable or nearly so in a larger supercell, of 192 atoms whose images lie 13.0 Å apart, and corrected them likewise. That changed their energies by +0.16 eV at +3, −0.11 eV at +2, 0.00 eV at 0, +0.02 eV at −1 and +0.08 eV at −2. HSE06 wasn't run in that cell, and its energies at those charges are given the same changes.", "As the Fermi level rises through the gap, the defect's charge seems to go from +2 to 0, then −1, then −2. (+2/0) isn't settled: at a charge of +1, a further electron may well be held like the one before it, but this method can't show by how much. Whatever that state's energy, the charges +2 and 0 cross 0.39 eV above the valence-band top and 3.01 eV below the conduction-band bottom. The charge of 0 may not be stable at all, since the state at a charge of +1 may lie lower. (0/−1) isn't settled, and came out 1.60 eV above the valence-band top and 1.80 eV below the conduction-band bottom. (−1/−2) isn't settled, and came out 2.38 eV above the valence-band top and 1.02 eV below the conduction-band bottom.", "Counting from the valence-band top, the study from r²SCAN's energies, in HSE06's gap of 3.38 eV on r²SCAN's structure, has (+3/0) unsettled at 0.13 eV; (0/−1) at 2.07 eV; (−1/−2) at 2.53 eV. Not all of that study's levels are settled.", "At a charge of +2, with one unpaired electron and 60% of the atoms' spin on one Mn, it has 6 O at 1.88 to 1.91 Å, where Ti had 6 O at 1.94 to 1.99 Å. At a charge of 0, with three unpaired electrons and 95% of the atoms' spin on one Mn, it has 6 O at 1.90 to 1.94 Å, where Ti had 6 O at 1.94 to 1.99 Å. At a charge of −1, with four unpaired electrons and 93% of the atoms' spin on one Mn, it has 6 O at 1.95 to 2.10 Å, where Ti had 6 O at 1.94 to 1.99 Å. At a charge of −2, with five unpaired electrons and 93% of the atoms' spin on one Mn, it has 6 O at 2.07 to 2.11 Å, where Ti had 6 O at 1.94 to 1.99 Å.", "In HSE06 some of the charge is in a band at a charge of −3, so that state is left out.", "At a charge of −3 the run of a structure that isn't among the stable ones in r²SCAN didn't finish soundly, and is left out.", "The defect's own relaxation in HSE06 gained 0.17 eV at +3, 0.57 eV at +2, 0.00 eV at 0, 0.03 eV at −1 and 0.11 eV at −2.", "The following capture's numbers are only for information, and aren't settled, since its level isn't. At a charge of 0 the defect can capture an electron from the conduction-band bottom, which frees 1.80 eV. The atoms then move, by 1.5 amu^½ Å in mass-weighted distance, and give 1.10 eV to phonons, so the emission peaks at 0.70 eV. Of that relaxation, 0.31 eV is the correction for the cell's size, mostly for the ions' polarisation beyond it. The motion and its forces are only those within the cell. By the forces that set off that motion, the phonons' mean energy is 79 meV, and so the Huang–Rhys factor is 14. That makes the band 0.69 eV wide at half its height in the cold, and 0.73 eV at 300 K. The two states' parabolas cross 0.11 eV up, which is the classical barrier to capture without light. Any error in HSE06's gap passes into these energies.", "Where Mn has a partly filled d or f shell, its levels are less sure, since its starting structures and spins come from semilocal functionals, and a hybrid too can misplace such a shell. At a charge of +2 the host's own atoms have taken moments in the hybrid, which the runs without spin lack. That can make it far too stable, so these levels and energies can't be trusted. Not every starting structure settled in the search for a distortion that traps an electron at a charge of +3, so a lower state at a charge of +2 may have been missed.", "These further numbers aren't settled. A state at a charge of −3 isn't counted, since some of the charge is in a band. If it is counted, then by HSE06's own states, at +3, +2, 0, −1, −2 and −3, (−2/−3) lies 0.27 eV below the conduction-band bottom. The energy of so spread an electron depends on the cell. At its one k-point, the perfect crystal's lowest empty level lies 0.12 eV above the conduction-band bottom, and the electron gains up to 0.16 eV by exchange with itself.", "No functional gave this defect settled charges or levels, so there are none to compare.", "Across a series of dopants on Ti's site in this crystal, r²SCAN, HSE06 and DD-RSH-CAM mostly agree on the trend of the levels that all three give as values. Among 10 dopants, 41 pairs of those levels have the same charges and lie at least 5% of the gap apart in some functional, and all three put 37 of these pairs in the same order. That leaves out any level that one of them doesn't settle, on which they may agree less. On whether a dopant can turn positive, negative, both or neither anywhere in the gap, they agree for 12 of the 13 whose stable charges all three give.", "The remaining notes are on the crystal's structure and ground state.", "The crystal lies 14 meV per atom above another structure of this formula, a measured one (COD 7206075) in space group I4_1/amd."]}, "run_times": {"this_property": ["Our DFT code, r²SCAN single point (6 atoms, 144 k-points): 5 s on 4 vCPUs (AMD EPYC).", "Our DFT code, HSE06 single point with band energies (6 atoms, 200 k-points, bands at 3 k-points): 17 s on 16 vCPUs (AMD EPYC).", "Our DFT code, r²SCAN single point with band energies (6 atoms, 490 k-points, bands at 4 k-points): 9 s on 4 vCPUs (Intel Xeon).", "Our DFT code, r²SCAN DFPT Γ-point phonons, permittivity and Born charges with their ground state (6 atoms, 216 k-points, further k-points of its own for the field's response): 23 s on 4 vCPUs (AMD EPYC).", "Our DFT code, r²SCAN DFPT Γ-point phonons with their ground state (6 atoms, 882 k-points): 14 s on 16 vCPUs (AMD EPYC).", "pydefect, finite-size charge corrections, 57 runs: 1 to 3 s each on 4 vCPUs, summing to 2.2 min.", "Its runs, timed or not, include those on the perfect crystal, and the semilocal search for the defect's structures."]}}